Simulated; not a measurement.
{"formula": "SrCo3P2", "space_group": "C2/m", "property": "plasma frequency and Fermi velocity", "method": {"name": "r²SCAN", "program": "The DFT code and BoltzTraP2 26.3.1", "known_error": "In our tests on 28 metals, its plasma frequencies missed the measured ones by 13% in the median and were mostly too high, most of all in the magnets Fe and FeSn, at 1.7 and 2.6 times the measured."}, "notes": ["BoltzTraP2 interpolated the bands from 947 irreducible k-points. The sums over the Fermi surface are at 300 K, without spin–orbit coupling. The plasma frequency is Drude's, unscreened. All electrons are taken to have one mean free path λ, which isn't calculated. Correlations that make electrons heavier are left out.", "These are the figures of the magnetic order that is given, and can change much with that order.", "The remaining notes are on the crystal's structure and ground state.", "r²SCAN puts the magnetic metals Cr, Fe and Co too low in energy beside many of their compounds, so one that has been made can seem unstable, most of all where that element is among its competing phases.", "r²SCAN can give a metal moments that are too large, or that the real one lacks, and can choose the wrong order."], "structure": {"cell": {"a": 14.474, "b": 3.725, "c": 7.308, "beta": 113.93}, "sites": [["Sr", "4i", 0.1459, 0, 0.0585], ["Co", "4i", 0.043, 0, 0.3886], ["Co", "4i", 0.3151, 0, 0.5552], ["Co", "4i", 0.4129, 0, 0.3569], ["P", "4i", 0.1875, 0, 0.647], ["P", "4i", 0.474, 0, 0.7738]], "relaxed_in": "r²SCAN", "starting_structure": "a calculated one from the Alexandria database"}, "values": {"plasma_frequency_eV": 2.38, "rms_fermi_velocity_1e5_m_per_s": 3.07, "resistivity_times_mean_free_path_1e-16_ohm_m2": 28.6, "lowest_plasma_frequency_eV": 1.65, "highest_plasma_frequency_eV": 3.16, "resistivity_times_mean_free_path_along_best_axis_1e-16_ohm_m2": 18.0, "resistivity_times_mean_free_path_along_worst_axis_1e-16_ohm_m2": 50.0, "spin_polarisation_of_current_percent": 48}, "ground_state": {"method": "r²SCAN", "program": "dft", "energy_above_hull_meV_per_atom": 100, "magnetic_order": "ferromagnetic"}, "notes_on_the_results": {"notes": ["The plasma frequency is 3.16 eV along b, 2.08 at 17° from the normal to the bc plane and 1.65 at 17° from c, with a root mean square of 2.38.", "The resistivity times λ is 18.0 × 10⁻¹⁶ Ω m² along b, 34.3 at 16° from the normal to the bc plane and 50.0 at 16° from c, with a harmonic mean of 28.6.", "The mean plasma frequency is 2.05 eV for the majority spin and 1.22 eV for the minority spin, which add in squares. In these sums the two spins have 0.24 and 0.10 states per eV and atom, with root-mean-square velocities of 3.15 and 2.86 × 10⁵ m/s. With one relaxation time, the current's spin polarisation is 48%, in favour of the majority spin."]}, "run_times": {"this_property": ["r²SCAN single point with band energies, 6 runs (12 atoms, 640 k-points, spin-polarised): from 22 s (bands at 128 k-points) to 91 s (bands at 474 k-points) on 16 vCPUs, summing to 5.8 min.", "BoltzTraP2, band interpolation and Boltzmann transport, 3 runs (12 atoms, 14 bands): from 5 s (128 irreducible k-points) to 7 s (947 irreducible k-points) on 4 vCPUs (Intel Xeon), summing to 17 s.", "Together these used 94 vCPU-minutes."]}}